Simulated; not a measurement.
{"formula": "Y4FeAg", "space_group": "C2/c", "property": "altermagnetism and spin splitting", "method": {"name": "r²SCAN", "program": "dft", "known_error": "Its classing of a given order agreed with a second analysis for all 137 antiferromagnets in our tests, so it is as sure as the calculated order and structure."}, "notes": ["The remaining notes are on the crystal's structure and ground state.", "r²SCAN puts the magnetic metals Cr, Fe and Co too low in energy beside many of their compounds, so one that has been made can seem unstable, most of all where that element is among its competing phases.", "r²SCAN can give a metal moments that are too large, or that the real one lacks, and can choose the wrong order."], "values": {"is_altermagnet": false, "largest_spin_moment_within_a_sphere_μB": 2.35}, "structure": {"cell": {"a": 8.52, "b": 12.562, "c": 6.171, "beta": 105.17}, "sites": [["Y", "8f", 0.1009, 0.1746, 0.0386], ["Y", "8f", 0.2106, 0.421, 0.4093], ["Fe", "4e", 0, 0.0014, 0.25], ["Ag", "4e", 0, 0.6268, 0.25]], "relaxed_in": "r²SCAN", "starting_structure": "a calculated one from the Alexandria database"}, "ground_state": {"method": "r²SCAN", "program": "dft", "energy_above_hull_meV_per_atom": 95, "magnetic_order": "antiferromagnetic"}, "notes_on_the_results": {"notes": ["In the calculated order, spins are parallel out to 6.17 Å, and opposed in all of the Fe–Fe pairs at 7.59 Å and in all at 7.73 Å. The real crystal's pattern can be another.", "It isn't an altermagnet, since a translation takes one spin's atoms to the other's, which makes the two spins' bands the same at every k-point. None of the orders that were searched is one."]}}